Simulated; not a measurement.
{"formula": "Bi2O2Se", "space_group": "C2/c", "property": "point defect", "of": {"defect": "O vacancy"}, "method": {"name": "DD-RSH-CAM supercell at one k-point, with the atoms held where r²SCAN+rVV10 left them after a search in PBEsol, and corrected for its size", "program": "VASP 6.6.1, with our DFT code for the band gap and the permittivities, and pydefect 0.10.1 for the correction", "known_error": "Seven anion vacancies' levels were 0.2 eV from measured ones on average."}, "notes": ["Charges from +2 to 0 were calculated, in a supercell of 50 atoms whose images lie 9.7 Å apart. There, at one mean-value k-point, away from Γ, VASP relaxed seven defect structures with PBEsol, and then, with r²SCAN+rVV10, the best at each charge that the defect held. A relaxation stops, often at its first step in the second functional, once it is predicted to gain under 4 meV more in the first or 8 meV in the second, and that gain is counted. One that runs out of steps may have up to 50 meV left. The size correction (after Kumagai and Oba) uses a static permittivity of 26 to 99 by axis.", "In our tests on nine oxides of Zn, Cd or main-group metals, DD-RSH-CAM's gap was always wider than the measured one, by 0.7 eV on average. So this gap may be too wide, and levels may lie nearer one edge or both than is given.", "The remaining notes are on the crystal's structure and ground state.", "Without spin–orbit coupling, the gap in r²SCAN+rVV10 of a compound of Pb, Bi or Po can be far wider than the real one, as it is in PbTe and Bi₂Te₃.", "With spin–orbit coupling a gap in r²SCAN+rVV10 is usually too narrow, so it needn't be nearer the real one than the gap without."], "caution": "Some of these results are doubtful; see the notes after them.", "structure": {"cell": {"a": 9.985, "b": 6.789, "c": 6.963, "beta": 123.51}, "sites": [["Bi", "8f", 0.1355, 0.1845, 0.1679], ["O", "8f", 0.1146, 0.0965, 0.4808], ["Se", "4e", 0, 0.576, 0.25]], "relaxed_in": "r²SCAN+rVV10", "starting_structure": "a calculated one from the Alexandria database"}, "values": {"host_band_gap_eV": 1.65, "stable_charges": [2, 0], "further_charges_may_be_stable": true, "transition_levels": [{"charges": "+2/0", "above_valence_band_eV": 1.54, "below_conduction_band_eV": 0.11}]}, "ground_state": {"method": "r²SCAN+rVV10", "program": "our DFT code", "energy_above_hull_meV_per_atom": 127, "magnetic_order": "none"}, "repeats": [{"of": "the study of a defect in DD-RSH-CAM", "report": ["Our DFT code repeated one DD-RSH-CAM run for each charge that counts, on the structure that was picked from VASP's runs, with its own PAW files. Counting from the valence-band top, it has (+2/0) at 1.53 eV (1.54 eV). VASP's values are in brackets. The gap, the step from the supercell's k-point to the true valence-band top and the permittivity weren't repeated. Our DFT code's orbitals weren't examined, so VASP's runs decide which states count.", "VASP finds no acceptor level, and the states that our DFT code repeated give none."], "run_times": {"this_calculation": ["Our DFT code, DD-RSH-CAM single point, 3 runs (1 k-point): from 3.5 min (50 atoms) to 4.4 min (49 atoms, charged cell) on 16 vCPUs (Intel Xeon), summing to 12 min.", "pydefect, finite-size charge corrections: 2 s on 4 vCPUs (AMD EPYC).", "Our DFT code, r²SCAN+rVV10 single point with band energies (10 atoms, 100 k-points, bands at 26 k-points): 17 s on 4 vCPUs (Intel Xeon).", "Together these used 3.1 vCPU-hours."]}}], "notes_on_the_results": {"notes": ["VASP then ran DD-RSH-CAM on two of the defect's structures and on the perfect cell, with the atoms held. Those are the states that were stable in r²SCAN or might become so, and the hybrid hasn't tested any other charge. The valence-band top is the perfect cell's highest level, moved by r²SCAN's step from its k-point to the true top, and the gap of 1.6 eV is DD-RSH-CAM's by our DFT code. These values leave out spin–orbit coupling, which narrows the ground state's gap by 0.18 eV. DD-RSH-CAM's share of exact exchange falls from 100% at short range to 10% at long range, which is the inverse of the crystal's electronic permittivity, and is half way between at 0.4 Å.", "As the Fermi level rises through the gap, the defect's charge goes from +2 to 0. (+2/0) lies 1.54 eV above the valence-band top and 0.11 eV below the conduction-band bottom. It takes more than one electron at once (negative U), and there the charge +1 lies 0.10 eV higher by a hydrogen-like estimate. No negative state was found to be stable in the gap.", "Counting from the valence-band top, the study from r²SCAN+rVV10's energies, in HSE06's gap of 1.6 eV, has (+2/0) at 1.39 eV. That puts (+2/0) 0.22 eV below HSE06's conduction-band bottom.", "At a charge of +2, its 3 nearest Bi (at first 2.19 to 2.38 Å away) move by 0.1 to 0.4 Å outwards. At a charge of 0, its 3 nearest Bi (at first 2.19 to 2.38 Å away) move about 0.05 Å inwards.", "No run was made at a negative charge, since the search stops where PBEsol shows no level of the defect's own for more electrons, so such a state isn't ruled out.", "The remaining notes are on the crystal's structure and ground state.", "The crystal lies 127 meV per atom above another structure of this formula, one from the Materials Project in space group I4/mmm."]}, "run_times": {"this_property": ["Our DFT code, r²SCAN DFPT permittivity and Born charges with their ground state (10 atoms, 80 k-points, further k-points of its own for the field's response): 47 s on 16 vCPUs (AMD EPYC).", "Our DFT code, RPA@r²SCAN dielectric matrix at one q-point with its ground state (10 atoms, 4 k-points, 821 empty bands, 150 eV screening cutoff): 12 s on 16 vCPUs (AMD EPYC).", "Our DFT code, DD-RSH-CAM single point (10 atoms, 80 k-points): 70 s on 16 vCPUs (AMD EPYC).", "Our DFT code, DD-RSH-CAM's screened stand-in single point with band energies (10 atoms, 80 k-points, bands at 8 k-points): 2.5 min on 16 vCPUs (AMD EPYC).", "Our DFT code, r²SCAN single point, 2 runs (10 atoms): 6 s (48 k-points) and 16 s (6×6×6 k-mesh) on 4 vCPUs (AMD EPYC).", "Our DFT code, r²SCAN single point with band energies, 3 runs (10 atoms, 48 k-points): from 7 s (bands at 48 k-points) to 12 s (bands at 98 k-points) on 4 vCPUs (AMD EPYC), summing to 26 s.", "Our DFT code, HSE06 single point with band energies (10 atoms, 80 k-points, bands at 8 k-points): 2.4 min on 16 vCPUs (AMD EPYC).", "Our DFT code, r²SCAN single point with band energies (10 atoms, 100 k-points, bands at 4 k-points): 19 s on 4 vCPUs (AMD EPYC).", "Our DFT code, r²SCAN DFPT Γ-point phonons, permittivity and Born charges with their ground state (10 atoms, 80 k-points, further k-points of its own for the field's response): 72 s on 16 vCPUs (AMD EPYC).", "pydefect, finite-size charge corrections, 6 runs: 2 to 3 s each on 4 vCPUs, summing to 15 s.", "Its runs, timed or not, include those on the perfect crystal, and the semilocal search for the defect's structures."]}}